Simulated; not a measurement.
{"material": "VB₂ on ZnTe(001)", "family": "metallic compounds on III–V and II–VI semiconductors", "design": {"semiconductor": "ZnTe", "face": "(001)", "contact": "VB2"}, "name": "VB₂ on ZnTe(001)", "semiconductor": "ZnTe", "semiconductor_face": "(001)", "contact": "VB2", "contact_structure": "relaxed from COD 2107290", "contact_space_group": "P6/mmm", "spin": "none, so any magnetic order is left out", "terminating_element": null, "segregated_element": null, "method": "Periodic cells of alternating semiconductor and contact, each with two interfaces and its own orientation of the contact, which takes the strain. The learned potential PET-MAD chose each cell's endings and arrangement. Our DFT code then relaxed all but the semiconductor's middle in r²SCAN (PAW, 480 eV). A barrier joins r²SCAN's Fermi level to the bulk's HSE06 band edges through the electrostatic potential in that middle, with spin–orbit coupling in the valence edge. It and the interface energy are means of the cell's two interfaces. The interface energy is against the bulk semiconductor and the strained contact, whose strain energy is the learned potential's, at the chemical potentials given, which are in the middle of any range that is left free, and against the pure element for any added atoms. That with no reservoir has each cell at the potentials that favour it least, of those that the two crystals allow. A relaxation has settled once its forces are under 0.12 eV/Å and the next step promises under 0.03 eV, or once they are under 0.35 eV/Å and two steps have gained under 0.03 eV.", "check_against_measurements": {"summary": "This method failed its comparison with measurements on such contacts. Against 47 published barriers of cleanly laid contacts on III–V crystals, nearly all pure metals and two on an antimony-covered face, it was 0.30 eV off (root mean square), and 0.19 eV too low on average. The difference between two contacts on one crystal was 0.22 eV off, which is worse than the 0.17 eV of predicting none, though the difference between two semiconductors under one metal did beat that. These compounds, the ordered alloys and interface energies are unchecked. So these values are this method's, and aren't known to be a real contact's.", "properties": {}}, "notes": ["every interface is clean and at 0 K; the search lets the outer 3 to 4 Å of each crystal mix, which for a reactive metal can take up most or all of the contact, as that may be only 11 Å thick", "the search is short and can miss the lowest arrangement, and the barriers have no image lowering or band bending", "the k-mesh is shifted to leave out the zone's centre, so states at a band's very edge aren't sampled; a negative barrier means that the Fermi level lies in the band, and its size is rough", "VASP supplied the band edges' small steps from the k-mesh to the true extrema, and the spin–orbit shift", "the comparison with measurements above has no II–VI crystal; in a separate one, electron barriers on ZnS, ZnTe and CdTe were nearly 0.4 eV too low"], "caution": "Some of these results are doubtful; see the notes after them.", "electron_barrier_eV": 1.51, "hole_barrier_eV": 0.45, "hse06_band_gap_eV": 1.96, "interface_energy_J_per_m2": 1.92, "interface_energy_with_no_reservoir_J_per_m2": 3.2, "values_are": "means over the cells", "cells_without_a_result": 0, "barrier_standard_error_eV": 0.23, "barrier_standard_error_is": "from the difference between a cell's two interfaces", "chemical_potentials_against_the_elements_eV": {"Zn": -0.57, "Te": -0.57, "V": -1.16, "B": -0.58}, "cells": [{"contact_face": "(10-10)", "contact_strains_percent": [2.4, 1.5], "area_angstrom2": 37.4, "formula": "B40Te18V24Zn16", "electron_barrier_eV": 1.41, "hole_barrier_eV": 0.55, "interface_energy_J_per_m2": 1.83, "rough_electron_barriers_at_the_semiconductors_upper_and_lower_faces_from_the_field_in_its_middle_eV": [1.87, 0.96], "k_mesh": [4, 4, 1], "largest_force_eV_per_angstrom": 0.079, "relaxation_settled": true, "thickest_mixed_layer_angstrom": 0.0, "contact_atoms": 64, "contact_atoms_over_3.6_angstrom_from_the_semiconductors": 49, "structure_from_the_learned_potential": {"lattice_angstrom": [[4.324, 4.324, 0.0], [-4.324, 4.324, 0.0], [-3.221, -0.932, 41.253]], "species": ["V", "V", "V", "V", "B", "B", "B", "B", "B", "B", "B", "B", "V", "V", "V", "V", "Zn", "Te", "Te", "Zn", "Te", "Te", "Zn", "Zn", "Te", "Te", "Zn", "Zn", "Te", "Te", "Zn", "Zn", "Te", "Te", "Zn", "Zn", "Te", "Te", "Zn", "Zn", "Te", "Te", "Zn", "Zn", "Te", "Te", "Zn", "Zn", "Te", "Te", "V", "V", "V", "V", "B", "B", "B", "B", "B", "B", "B", "B", "V", "V", "V", "V", "B", "B", "B", "B", "B", "B", "B", "B", "V", "V", "V", "V", "B", "B", "B", "B", "B", "B", "B", "B", "V", "V", "V", "V", "B", "B", "B", "B", "B", "B", "B", "B"], "cartesian_positions_angstrom": [[-1.07, 7.414, -16.96], [1.092, 5.253, -16.96], [-3.232, 5.254, -16.954], [-1.071, 3.091, -16.953], [3.245, 5.24, -16.076], [1.101, 3.101, -16.071], [1.101, 7.424, -16.067], [-1.081, 5.242, -16.066], [0.009, 2.012, -15.27], [0.012, 6.335, -15.268], [-2.152, 4.172, -15.152], [2.174, 4.171, -15.14], [2.168, 6.316, -14.526], [-2.15, 6.34, -14.513], [0.004, 8.5, -14.513], [0.019, 4.182, -14.512], [-2.15, 4.13, -12.801], [0.031, 2.03, -12.637], [-0.011, 6.353, -12.636], [2.167, 2.234, -10.676], [-2.159, 4.131, -9.976], [2.162, 4.618, -9.956], [4.265, 4.313, -8.408], [0.063, 4.314, -8.405], [0.015, 2.157, -6.886], [-0.014, 6.481, -6.886], [2.162, 6.486, -5.35], [2.162, 2.162, -5.35], [-2.162, 4.324, -3.822], [2.162, 4.324, -3.822], [4.324, 4.324, -2.293], [0.0, 4.324, -2.293], [0.0, 2.162, -0.764], [0.0, 6.486, -0.764], [2.162, 6.486, 0.764], [2.162, 2.162, 0.764], [-2.162, 4.324, 2.293], [2.162, 4.324, 2.293], [4.324, 4.324, 3.822], [0.0, 4.324, 3.822], [0.0, 2.162, 5.35], [0.0, 6.486, 5.35], [2.198, 6.486, 6.89], [2.125, 2.159, 6.888], [2.162, 4.321, 8.434], [-2.161, 4.324, 8.44], [0.002, 5.257, 9.683], [-0.003, 7.709, 9.683], [0.029, 4.36, 12.332], [0.027, 8.6, 12.337], [2.192, 4.317, 14.155], [-2.128, 4.318, 14.156], [0.033, 2.16, 14.156], [0.032, 6.48, 14.166], [-2.132, 6.483, 14.779], [-2.129, 2.157, 14.78], [-4.293, 4.323, 14.91], [0.034, 4.316, 14.911], [-3.2, 5.411, 15.711], [-1.06, 7.554, 15.712], [-1.058, 3.226, 15.712], [1.126, 5.408, 15.713], [-3.211, 3.238, 16.596], [-1.049, 5.4, 16.596], [-1.05, 1.077, 16.596], [1.113, 3.238, 16.598], [-1.052, 3.235, 17.454], [-3.207, 5.404, 17.454], [1.117, 5.403, 17.454], [-1.052, 7.559, 17.454], [-2.13, 2.158, 18.306], [-4.292, 4.32, 18.298], [0.032, 4.32, 18.298], [-2.13, 6.481, 18.306], [2.194, 4.319, 19.165], [0.033, 6.481, 19.165], [0.033, 2.158, 19.165], [-2.13, 4.319, 19.165], [-2.13, 2.157, 20.025], [-4.291, 4.32, 20.022], [0.033, 4.32, 20.022], [-2.13, 6.481, 20.026], [1.113, 5.401, 20.872], [-1.048, 7.563, 20.869], [-1.048, 3.24, 20.868], [-3.211, 5.401, 20.872], [1.114, 3.239, 21.727], [-1.048, 5.4, 21.728], [-1.048, 1.077, 21.728], [-3.21, 3.239, 21.727], [1.114, 5.401, 22.595], [-1.048, 7.563, 22.59], [-1.048, 3.239, 22.587], [-3.21, 5.401, 22.596], [0.03, 4.316, 23.438], [-2.126, 6.486, 23.439], [-2.126, 2.162, 23.44], [-4.294, 4.317, 23.44]]}, "structure_relaxed_in_r2scan": {"lattice_angstrom": [[4.324, 4.324, 0.0], [-4.324, 4.324, 0.0], [-3.222, -0.932, 41.242]], "species": ["V", "V", "V", "V", "B", "B", "B", "B", "B", "B", "B", "B", "V", "V", "V", "V", "Zn", "Te", "Te", "Zn", "Te", "Te", "Zn", "Zn", "Te", "Te", "Zn", "Zn", "Te", "Te", "Zn", "Zn", "Te", "Te", "Zn", "Zn", "Te", "Te", "Zn", "Zn", "Te", "Te", "Zn", "Zn", "Te", "Te", "Zn", "Zn", "Te", "Te", "V", "V", "V", "V", "B", "B", "B", "B", "B", "B", "B", "B", "V", "V", "V", "V", "B", "B", "B", "B", "B", "B", "B", "B", "V", "V", "V", "V", "B", "B", "B", "B", "B", "B", "B", "B", "V", "V", "V", "V", "B", "B", "B", "B", "B", "B", "B", "B"], "cartesian_positions_angstrom": [[-1.077, 7.418, -16.933], [1.096, 5.249, -16.938], [-3.22, 5.24, -16.926], [-1.083, 3.1, -16.932], [3.244, 5.244, -16.081], [1.097, 3.1, -16.077], [1.099, 7.42, -16.059], [-1.078, 5.24, -16.061], [0.008, 2.011, -15.269], [0.008, 6.332, -15.253], [-2.15, 4.166, -15.159], [2.172, 4.17, -15.154], [2.179, 6.31, -14.515], [-2.168, 6.335, -14.503], [0.004, 8.516, -14.5], [0.02, 4.166, -14.501], [-2.154, 4.128, -12.812], [0.032, 2.025, -12.654], [-0.02, 6.348, -12.67], [2.152, 2.258, -10.674], [-2.156, 4.154, -10.008], [2.166, 4.626, -9.95], [4.262, 4.307, -8.409], [0.07, 4.308, -8.409], [0.014, 2.154, -6.891], [-0.013, 6.478, -6.891], [2.162, 6.486, -5.35], [2.162, 2.162, -5.35], [-2.162, 4.324, -3.822], [2.162, 4.324, -3.822], [4.324, 4.324, -2.293], [0.0, 4.324, -2.293], [0.0, 2.162, -0.764], [0.0, 6.486, -0.764], [2.162, 6.486, 0.764], [2.162, 2.162, 0.764], [-2.162, 4.324, 2.293], [2.162, 4.324, 2.293], [4.324, 4.324, 3.822], [0.0, 4.324, 3.822], [0.0, 2.162, 5.35], [0.0, 6.486, 5.35], [2.204, 6.485, 6.896], [2.121, 2.161, 6.895], [2.166, 4.323, 8.425], [-2.158, 4.324, 8.428], [0.005, 5.264, 9.676], [0.003, 7.705, 9.674], [0.025, 4.36, 12.325], [0.03, 8.606, 12.324], [2.192, 4.318, 14.142], [-2.133, 4.318, 14.144], [0.03, 2.158, 14.151], [0.031, 6.482, 14.152], [-2.133, 6.482, 14.807], [-2.13, 2.156, 14.807], [-4.294, 4.321, 14.894], [0.031, 4.319, 14.892], [-3.208, 5.407, 15.712], [-1.056, 7.557, 15.715], [-1.056, 3.232, 15.712], [1.117, 5.406, 15.715], [-3.201, 3.228, 16.581], [-1.061, 5.411, 16.58], [-1.06, 1.087, 16.58], [1.122, 3.228, 16.58], [-1.051, 3.237, 17.45], [-3.21, 5.402, 17.45], [1.113, 5.402, 17.45], [-1.052, 7.561, 17.45], [-2.131, 2.158, 18.305], [-4.293, 4.32, 18.3], [0.031, 4.319, 18.3], [-2.131, 6.482, 18.305], [2.193, 4.319, 19.181], [0.031, 6.482, 19.18], [0.031, 2.158, 19.183], [-2.13, 4.32, 19.181], [-2.131, 2.158, 20.02], [-4.292, 4.319, 20.018], [0.031, 4.32, 20.018], [-2.131, 6.481, 20.02], [1.112, 5.401, 20.872], [-1.05, 7.562, 20.872], [-1.051, 3.239, 20.87], [-3.211, 5.4, 20.873], [1.113, 3.237, 21.709], [-1.052, 5.402, 21.709], [-1.05, 1.078, 21.709], [-3.21, 3.238, 21.708], [1.112, 5.4, 22.59], [-1.05, 7.562, 22.588], [-1.05, 3.239, 22.585], [-3.212, 5.401, 22.591], [0.029, 4.317, 23.434], [-2.131, 6.482, 23.442], [-2.129, 2.159, 23.435], [-4.294, 4.319, 23.442]]}}, {"contact_face": "(10-10)", "contact_strains_percent": [2.4, 1.5], "area_angstrom2": 93.5, "formula": "B100Te47V60Zn40", "electron_barrier_eV": 1.61, "hole_barrier_eV": 0.35, "interface_energy_J_per_m2": 2.0, "k_mesh": [4, 4, 1], "largest_force_eV_per_angstrom": 0.101, "relaxation_settled": true, "thickest_mixed_layer_angstrom": 0.0, "contact_atoms": 160, "contact_atoms_over_3.6_angstrom_from_the_semiconductors": 118, "structure_from_the_learned_potential": {"lattice_angstrom": [[4.324, 8.647, 0.0], [-8.647, 4.324, 0.0], [1.092, 2.782, 41.373]], "species": ["V", "V", "V", "V", "V", "V", "V", "V", "V", "V", "B", "B", "B", "B", "B", "B", "B", "B", "B", "B", "B", "B", "B", "B", "B", "B", "B", "B", "B", "B", "V", "V", "V", "V", "V", "V", "V", "V", "V", "V", "Zn", "Te", "Te", "Te", "Te", "Te", "Te", "Te", "Zn", "Zn", "Zn", "Zn", "Te", "Te", "Te", "Te", "Te", "Zn", "Zn", "Zn", "Zn", "Zn", "Te", "Te", "Te", "Te", "Te", "Zn", "Zn", "Zn", "Zn", "Zn", "Te", "Te", "Te", "Te", "Te", "Zn", "Zn", "Zn", "Zn", "Zn", "Te", "Te", "Te", "Te", "Te", "Zn", "Zn", "Zn", "Zn", "Zn", "Te", "Te", "Te", "Te", "Te", "Zn", "Zn", "Zn", "Zn", "Zn", "Te", "Te", "Te", "Te", "Te", "Zn", "Zn", "Zn", "Zn", "Zn", "Te", "Te", "Te", "Te", "Te", "Zn", "Zn", "Zn", "Te", "Te", "Te", "Te", "Zn", "Te", "Zn", "V", "V", "V", "V", "V", "V", "V", "V", "V", "V", "B", "B", "B", "B", "B", "B", "B", "B", "B", "B", "B", "B", "B", "B", "B", "B", "B", "B", "B", "B", "V", "V", "V", "V", "V", "V", "V", "V", "V", "V", "B", "B", "B", "B", "B", "B", "B", "B", "B", "B", "B", "B", "B", "B", "B", "B", "B", "B", "B", "B", "V", "V", "V", "V", "V", "V", "V", "V", "V", "V", "B", "B", "B", "B", "B", "B", "B", "B", "B", "B", "B", "B", "B", "B", "B", "B", "B", "B", "B", "B", "V", "V", "V", "V", "V", "V", "V", "V", "V", "V", "B", "B", "B", "B", "B", "B", "B", "B", "B", "B", "B", "B", "B", "B", "B", "B", "B", "B", "B", "B"], "cartesian_positions_angstrom": [[-6.492, 6.753, -17.968], [2.596, 5.453, -17.964], [-3.031, 9.337, -17.952], [-6.917, 3.718, -17.957], [-0.012, 8.911, -17.939], [3.023, 8.483, -17.946], [-0.873, 2.863, -17.935], [-3.893, 3.291, -17.924], [-0.437, 5.884, -17.923], [-3.463, 6.314, -17.916], [0.423, 1.122, -17.099], [0.852, 4.175, -17.075], [-1.309, 10.632, -17.07], [-4.317, 11.074, -17.077], [-5.178, 5.026, -17.066], [-4.75, 8.04, -17.066], [1.291, 7.194, -17.057], [-1.748, 7.593, -17.023], [-2.594, 1.577, -17.01], [-2.16, 4.575, -16.973], [0.641, 2.648, -16.283], [-4.546, 9.559, -16.253], [-5.418, 3.508, -16.237], [-1.53, 9.111, -16.225], [-4.085, 12.58, -16.199], [1.108, 5.677, -16.178], [-4.999, 6.541, -16.178], [1.488, 8.706, -16.162], [-1.952, 6.093, -16.109], [-2.374, 3.076, -16.046], [-6.721, 5.263, -15.581], [-6.283, 8.266, -15.562], [2.832, 7.014, -15.528], [0.154, 10.429, -15.504], [-0.212, 7.353, -15.486], [-2.818, 10.799, -15.498], [-1.014, 1.296, -15.486], [-3.736, 4.838, -15.428], [-0.566, 4.392, -15.411], [-3.29, 7.828, -15.402], [-2.403, 3.068, -13.762], [-5.663, 3.63, -13.725], [-1.326, 9.002, -13.716], [-4.77, 9.628, -13.708], [0.899, 2.59, -13.684], [3.059, 8.467, -13.269], [-0.116, 5.994, -13.053], [-3.834, 6.347, -13.048], [-2.367, 2.11, -11.547], [-6.089, 6.499, -11.394], [1.862, 6.588, -11.364], [-1.998, 6.411, -11.18], [-6.459, 4.282, -10.095], [-2.128, 8.728, -10.026], [-6.409, 8.695, -9.96], [-2.147, 4.207, -9.818], [2.052, 8.709, -9.813], [-8.551, 4.356, -8.483], [-4.423, 4.351, -8.416], [-4.19, 8.657, -8.427], [0.061, 4.291, -8.372], [-0.152, 8.657, -8.334], [-0.019, 10.84, -6.859], [-4.326, 6.505, -6.876], [-4.315, 10.838, -6.912], [0.014, 2.139, -6.87], [0.004, 6.465, -6.866], [2.162, 6.486, -5.35], [-2.162, 2.162, -5.35], [-2.162, 6.486, -5.35], [-2.162, 10.809, -5.35], [-6.486, 6.486, -5.35], [2.162, 8.647, -3.822], [-2.162, 4.324, -3.822], [-2.162, 8.647, -3.822], [-6.486, 4.324, -3.822], [-6.486, 8.647, -3.822], [-4.324, 8.647, -2.293], [0.0, 0.0, -2.293], [0.0, 4.324, -2.293], [0.0, 8.647, -2.293], [-4.324, 4.324, -2.293], [-4.324, 10.809, -0.764], [0.0, 2.162, -0.764], [0.0, 6.486, -0.764], [0.0, 10.809, -0.764], [-4.324, 6.486, -0.764], [-2.162, 6.486, 0.764], [-2.162, 10.809, 0.764], [-6.486, 6.486, 0.764], [2.162, 6.486, 0.764], [-2.162, 2.162, 0.764], [-2.162, 8.647, 2.293], [-6.486, 4.324, 2.293], [-6.486, 8.647, 2.293], [2.162, 8.647, 2.293], [-2.162, 4.324, 2.293], [0.0, 4.324, 3.822], [0.0, 8.647, 3.822], [-4.324, 4.324, 3.822], [-4.324, 8.647, 3.822], [-8.647, 4.324, 3.822], [0.0, 6.486, 5.35], [0.0, 10.809, 5.35], [-4.324, 6.486, 5.35], [-4.324, 10.809, 5.35], [0.0, 2.162, 5.35], [-6.501, 6.518, 6.834], [2.181, 6.586, 6.869], [-2.126, 2.082, 6.963], [-2.139, 6.475, 6.919], [-2.196, 10.766, 6.843], [2.044, 4.371, 8.288], [-1.959, 8.664, 8.363], [-6.758, 4.331, 8.369], [1.992, 8.632, 8.541], [-1.975, 4.281, 8.564], [-4.287, 8.367, 9.308], [-4.409, 4.206, 9.388], [4.087, 8.77, 10.134], [-4.396, 6.273, 11.02], [-0.214, 10.804, 11.219], [-3.874, 10.669, 11.395], [-0.961, 7.269, 11.494], [-1.658, 4.138, 11.492], [1.436, 3.99, 11.575], [-1.798, 1.392, 11.663], [3.708, 8.208, 13.241], [-6.248, 3.352, 13.247], [-2.818, 6.076, 13.254], [0.6, 8.704, 13.278], [-5.811, 6.548, 13.283], [-2.347, 9.124, 13.298], [-0.195, 2.612, 13.302], [-5.407, 9.559, 13.34], [-3.234, 3.048, 13.345], [0.215, 5.66, 13.348], [-7.532, 5.19, 13.892], [1.945, 6.957, 13.918], [-4.549, 4.762, 13.942], [-1.942, 1.313, 13.938], [-4.09, 7.818, 13.95], [-1.506, 4.35, 13.96], [-1.094, 7.375, 14.042], [-0.654, 10.386, 14.05], [1.523, 3.919, 14.04], [-3.658, 10.823, 14.053], [2.169, 8.453, 14.817], [-4.316, 6.29, 14.83], [-3.444, 12.352, 14.832], [-7.341, 6.701, 14.844], [-1.702, 2.828, 14.852], [-3.875, 9.306, 14.86], [-1.303, 5.851, 14.861], [-4.761, 3.267, 14.862], [1.735, 5.451, 14.868], [-0.862, 8.88, 14.88], [-6.046, 4.985, 15.715], [-0.421, 1.094, 15.716], [-3.021, 4.564, 15.734], [-5.609, 8.015, 15.737], [-2.589, 7.583, 15.743], [-5.178, 11.049, 15.738], [0.871, 10.18, 15.743], [0.431, 7.157, 15.745], [0.009, 4.132, 15.743], [-2.155, 10.61, 15.755], [-4.317, 6.288, 16.579], [-3.884, 9.312, 16.601], [1.737, 5.432, 16.599], [-1.294, 5.855, 16.6], [-3.45, 12.349, 16.581], [2.17, 8.453, 16.574], [-0.858, 8.883, 16.613], [-7.343, 6.717, 16.582], [-1.718, 2.83, 16.589], [-4.751, 3.267, 16.598], [-4.101, 7.798, 17.441], [-3.671, 10.833, 17.438], [1.952, 6.946, 17.44], [-1.076, 7.368, 17.449], [-7.558, 5.208, 17.431], [-1.933, 1.315, 17.432], [-0.637, 10.399, 17.449], [1.521, 3.91, 17.435], [-1.508, 4.342, 17.442], [-4.534, 4.78, 17.436], [-5.398, 9.534, 18.301], [3.682, 8.238, 18.297], [0.657, 8.669, 18.308], [-2.371, 9.098, 18.31], [-0.209, 2.614, 18.299], [-3.234, 3.047, 18.304], [-6.262, 3.479, 18.303], [0.222, 5.643, 18.308], [-2.804, 6.072, 18.306], [-5.83, 6.504, 18.295], [-4.099, 7.801, 19.162], [-3.668, 10.83, 19.159], [1.952, 6.942, 19.161], [-1.074, 7.369, 19.171], [-7.559, 5.209, 19.154], [-1.938, 1.319, 19.158], [-0.64, 10.395, 19.169], [1.519, 3.912, 19.157], [-1.507, 4.345, 19.165], [-4.531, 4.776, 19.16], [-3.883, 9.316, 20.005], [-3.452, 12.344, 20.001], [2.168, 8.455, 20.005], [-0.857, 8.881, 20.02], [-7.343, 6.722, 19.998], [-1.723, 2.832, 20.01], [-4.748, 3.262, 20.009], [1.735, 5.427, 20.002], [-1.291, 5.858, 20.018], [-4.315, 6.289, 20.006], [-5.181, 11.048, 20.86], [-0.427, 1.103, 20.859], [0.87, 10.18, 20.87], [-2.153, 10.609, 20.868], [0.003, 4.129, 20.865], [-3.018, 4.559, 20.872], [-6.044, 4.99, 20.861], [0.435, 7.155, 20.873], [-2.584, 7.585, 20.874], [-5.612, 8.018, 20.858], [-3.876, 9.314, 21.725], [-3.45, 12.341, 21.72], [2.164, 8.458, 21.726], [-0.859, 8.876, 21.749], [-7.345, 6.721, 21.715], [-1.724, 2.836, 21.736], [-4.749, 3.254, 21.731], [1.73, 5.43, 21.722], [-1.292, 5.861, 21.747], [-4.309, 6.289, 21.728], [-3.66, 10.824, 22.567], [-7.557, 5.21, 22.56], [-1.942, 1.32, 22.576], [-0.644, 10.389, 22.593], [1.515, 3.911, 22.551], [-1.507, 4.349, 22.601], [-4.53, 4.773, 22.566], [1.946, 6.946, 22.564], [-1.075, 7.367, 22.622], [-4.091, 7.803, 22.57]]}, "structure_relaxed_in_r2scan": {"lattice_angstrom": [[4.324, 8.647, 0.0], [-8.647, 4.324, 0.0], [1.086, 2.783, 41.387]], "species": ["V", "V", "V", "V", "V", "V", "V", "V", "V", "V", "B", "B", "B", "B", "B", "B", "B", "B", "B", "B", "B", "B", "B", "B", "B", "B", "B", "B", "B", "B", "V", "V", "V", "V", "V", "V", "V", "V", "V", "V", "Zn", "Te", "Te", "Te", "Te", "Te", "Te", "Te", "Zn", "Zn", "Zn", "Zn", "Te", "Te", "Te", "Te", "Te", "Zn", "Zn", "Zn", "Zn", "Zn", "Te", "Te", "Te", "Te", "Te", "Zn", "Zn", "Zn", "Zn", "Zn", "Te", "Te", "Te", "Te", "Te", "Zn", "Zn", "Zn", "Zn", "Zn", "Te", "Te", "Te", "Te", "Te", "Zn", "Zn", "Zn", "Zn", "Zn", "Te", "Te", "Te", "Te", "Te", "Zn", "Zn", "Zn", "Zn", "Zn", "Te", "Te", "Te", "Te", "Te", "Zn", "Zn", "Zn", "Zn", "Zn", "Te", "Te", "Te", "Te", "Te", "Zn", "Zn", "Zn", "Te", "Te", "Te", "Te", "Zn", "Te", "Zn", "V", "V", "V", "V", "V", "V", "V", "V", "V", "V", "B", "B", "B", "B", "B", "B", "B", "B", "B", "B", "B", "B", "B", "B", "B", "B", "B", "B", "B", "B", "V", "V", "V", "V", "V", "V", "V", "V", "V", "V", "B", "B", "B", "B", "B", "B", "B", "B", "B", "B", "B", "B", "B", "B", "B", "B", "B", "B", "B", "B", "V", "V", "V", "V", "V", "V", "V", "V", "V", "V", "B", "B", "B", "B", "B", "B", "B", "B", "B", "B", "B", "B", "B", "B", "B", "B", "B", "B", "B", "B", "V", "V", "V", "V", "V", "V", "V", "V", "V", "V", "B", "B", "B", "B", "B", "B", "B", "B", "B", "B", "B", "B", "B", "B", "B", "B", "B", "B", "B", "B"], "cartesian_positions_angstrom": [[-6.472, 6.746, -17.971], [2.598, 5.452, -17.961], [-3.0, 9.345, -17.956], [-6.919, 3.717, -17.958], [-0.007, 8.922, -17.956], [3.034, 8.486, -17.977], [-0.883, 2.872, -17.941], [-3.878, 3.277, -17.918], [-0.415, 5.884, -17.906], [-3.468, 6.316, -17.911], [0.433, 1.128, -17.123], [0.876, 4.179, -17.063], [-1.294, 10.628, -17.067], [-4.311, 11.073, -17.1], [-5.18, 5.017, -17.07], [-4.761, 8.034, -17.07], [1.292, 7.187, -17.079], [-1.724, 7.596, -17.024], [-2.591, 1.591, -17.043], [-2.159, 4.587, -16.984], [0.663, 2.658, -16.274], [-4.529, 9.544, -16.241], [-5.426, 3.501, -16.23], [-1.519, 9.112, -16.224], [-4.108, 12.596, -16.207], [1.13, 5.673, -16.164], [-5.022, 6.536, -16.175], [1.53, 8.704, -16.254], [-1.949, 6.098, -16.117], [-2.36, 3.096, -16.072], [-6.734, 5.249, -15.571], [-6.257, 8.286, -15.497], [2.84, 6.974, -15.583], [0.183, 10.393, -15.475], [-0.166, 7.396, -15.426], [-2.848, 10.811, -15.493], [-1.006, 1.365, -15.553], [-3.734, 4.851, -15.438], [-0.578, 4.39, -15.408], [-3.285, 7.79, -15.449], [-2.393, 3.176, -13.693], [-5.636, 3.676, -13.736], [-1.602, 9.004, -13.764], [-5.02, 9.906, -13.524], [0.844, 2.519, -13.681], [1.829, 8.75, -13.782], [-0.189, 5.901, -13.044], [-3.848, 6.377, -13.061], [-2.331, 2.322, -11.425], [-6.066, 6.46, -11.354], [1.976, 6.351, -11.432], [-2.021, 6.43, -11.156], [-6.444, 4.216, -10.097], [-2.11, 8.752, -10.022], [-6.414, 8.598, -9.867], [-2.15, 4.291, -9.692], [2.167, 8.63, -10.024], [-8.547, 4.324, -8.51], [-4.468, 4.335, -8.368], [-4.152, 8.643, -8.396], [0.075, 4.271, -8.289], [-0.042, 8.635, -8.437], [-0.003, 10.792, -6.876], [-4.326, 6.496, -6.859], [-4.308, 10.829, -6.906], [0.01, 2.09, -6.863], [0.022, 6.49, -6.872], [2.162, 6.486, -5.35], [-2.162, 2.162, -5.35], [-2.162, 6.486, -5.35], [-2.162, 10.809, -5.35], [-6.486, 6.486, -5.35], [2.162, 8.647, -3.822], [-2.162, 4.324, -3.822], [-2.162, 8.647, -3.822], [-6.486, 4.324, -3.822], [-6.486, 8.647, -3.822], [-4.324, 8.647, -2.293], [0.0, 0.0, -2.293], [0.0, 4.324, -2.293], [0.0, 8.647, -2.293], [-4.324, 4.324, -2.293], [-4.324, 10.809, -0.764], [0.0, 2.162, -0.764], [0.0, 6.486, -0.764], [0.0, 10.809, -0.764], [-4.324, 6.486, -0.764], [-2.162, 6.486, 0.764], [-2.162, 10.809, 0.764], [-6.486, 6.486, 0.764], [2.162, 6.486, 0.764], [-2.162, 2.162, 0.764], [-2.162, 8.647, 2.293], [-6.486, 4.324, 2.293], [-6.486, 8.647, 2.293], [2.162, 8.647, 2.293], [-2.162, 4.324, 2.293], [0.0, 4.324, 3.822], [0.0, 8.647, 3.822], [-4.324, 4.324, 3.822], [-4.324, 8.647, 3.822], [-8.647, 4.324, 3.822], [0.0, 6.486, 5.35], [0.0, 10.809, 5.35], [-4.324, 6.486, 5.35], [-4.324, 10.809, 5.35], [0.0, 2.162, 5.35], [-6.5, 6.523, 6.834], [2.189, 6.584, 6.874], [-2.128, 2.084, 6.948], [-2.139, 6.495, 6.91], [-2.199, 10.753, 6.842], [2.056, 4.37, 8.301], [-1.965, 8.663, 8.384], [-6.781, 4.335, 8.351], [1.961, 8.642, 8.52], [-1.957, 4.292, 8.552], [-4.288, 8.205, 9.268], [-4.408, 4.178, 9.304], [4.042, 8.754, 10.107], [-4.422, 6.178, 11.032], [-0.143, 10.868, 11.204], [-3.832, 10.736, 11.455], [-1.03, 7.34, 11.57], [-1.763, 4.126, 11.479], [1.45, 3.988, 11.588], [-1.794, 1.345, 11.703], [3.717, 8.227, 13.255], [-6.236, 3.35, 13.235], [-2.829, 6.067, 13.276], [0.618, 8.711, 13.287], [-5.814, 6.557, 13.285], [-2.378, 9.106, 13.34], [-0.175, 2.629, 13.314], [-5.411, 9.554, 13.342], [-3.226, 3.042, 13.357], [0.224, 5.662, 13.351], [-7.521, 5.201, 13.901], [1.951, 6.96, 13.938], [-4.546, 4.758, 13.957], [-1.924, 1.32, 13.946], [-4.102, 7.821, 13.967], [-1.502, 4.35, 13.95], [-1.105, 7.369, 14.044], [-0.658, 10.375, 14.016], [1.531, 3.922, 14.052], [-3.657, 10.822, 14.053], [2.179, 8.458, 14.831], [-4.323, 6.292, 14.846], [-3.44, 12.356, 14.834], [-7.337, 6.707, 14.864], [-1.692, 2.834, 14.86], [-3.887, 9.31, 14.881], [-1.296, 5.847, 14.866], [-4.763, 3.259, 14.862], [1.741, 5.449, 14.885], [-0.854, 8.875, 14.876], [-6.047, 4.995, 15.722], [-0.408, 1.104, 15.727], [-3.014, 4.568, 15.734], [-5.6, 8.02, 15.754], [-2.603, 7.584, 15.76], [-5.19, 11.055, 15.742], [0.871, 10.18, 15.736], [0.448, 7.15, 15.752], [0.006, 4.135, 15.75], [-2.147, 10.604, 15.761], [-4.316, 6.29, 16.591], [-3.884, 9.315, 16.612], [1.74, 5.433, 16.61], [-1.293, 5.856, 16.603], [-3.445, 12.346, 16.585], [2.173, 8.458, 16.585], [-0.855, 8.882, 16.61], [-7.338, 6.718, 16.596], [-1.716, 2.83, 16.594], [-4.75, 3.263, 16.598], [-4.102, 7.8, 17.451], [-3.669, 10.836, 17.446], [1.957, 6.948, 17.447], [-1.073, 7.369, 17.453], [-7.558, 5.206, 17.441], [-1.931, 1.318, 17.44], [-0.636, 10.397, 17.452], [1.523, 3.912, 17.448], [-1.503, 4.344, 17.448], [-4.528, 4.776, 17.441], [-5.394, 9.536, 18.322], [3.683, 8.237, 18.316], [0.661, 8.669, 18.321], [-2.366, 9.1, 18.326], [-0.206, 2.614, 18.315], [-3.234, 3.048, 18.319], [-6.256, 3.481, 18.315], [0.223, 5.646, 18.323], [-2.803, 6.072, 18.32], [-5.829, 6.502, 18.314], [-4.096, 7.802, 19.169], [-3.664, 10.831, 19.166], [1.954, 6.943, 19.167], [-1.072, 7.372, 19.173], [-7.556, 5.208, 19.161], [-1.938, 1.319, 19.164], [-0.637, 10.395, 19.171], [1.521, 3.914, 19.166], [-1.506, 4.348, 19.168], [-4.528, 4.776, 19.164], [-3.877, 9.317, 20.017], [-3.449, 12.344, 20.012], [2.169, 8.453, 20.017], [-0.854, 8.884, 20.03], [-7.341, 6.722, 20.008], [-1.722, 2.833, 20.015], [-4.744, 3.262, 20.018], [1.736, 5.431, 20.013], [-1.291, 5.859, 20.025], [-4.312, 6.29, 20.018], [-5.18, 11.047, 20.858], [-0.425, 1.103, 20.851], [0.871, 10.178, 20.866], [-2.147, 10.613, 20.865], [0.005, 4.132, 20.861], [-3.017, 4.562, 20.87], [-6.04, 4.988, 20.859], [0.437, 7.158, 20.87], [-2.578, 7.588, 20.87], [-5.608, 8.024, 20.859], [-3.872, 9.314, 21.735], [-3.444, 12.338, 21.73], [2.164, 8.455, 21.734], [-0.856, 8.879, 21.761], [-7.34, 6.721, 21.719], [-1.726, 2.838, 21.737], [-4.741, 3.256, 21.739], [1.732, 5.436, 21.733], [-1.294, 5.867, 21.75], [-4.305, 6.287, 21.739], [-3.659, 10.827, 22.58], [-7.552, 5.208, 22.563], [-1.947, 1.321, 22.578], [-0.637, 10.389, 22.606], [1.522, 3.914, 22.556], [-1.509, 4.355, 22.594], [-4.525, 4.775, 22.583], [1.952, 6.946, 22.584], [-1.075, 7.372, 22.628], [-4.09, 7.802, 22.583]]}}], "notes_on_the_results": {"notes": ["in cells 1 and 2 the two interfaces together are rich in the semiconductor's anions, as the search could choose among a face's endings and add atoms; a real contact with fewer to draw on could have another barrier", "the search could add or remove atoms at the chemical potentials given, as if from a reservoir, and the interface energy includes what that gained; had the two crystals been their only source, with pure elements left over, the same cells would give 3.20 J/m², or less if those elements reacted in turn", "the calculated gap is 0.2 to 0.4 eV narrower than the measured one"]}, "run_times": ["structure search with the learned potential PET-MAD, 3 runs (98 to 247 atoms): 568 to 1,363 s each on 16 vCPUs (AMD EPYC).", "r²SCAN relaxation in our DFT code (98 atoms): 87 s on 16 vCPUs (AMD EPYC).", "r²SCAN single point in our DFT code (98 atoms): 187 s on 16 vCPUs (AMD EPYC).", "r²SCAN relaxation in our DFT code (247 atoms): 262 s on 60 vCPUs (Intel Xeon).", "r²SCAN single point in our DFT code (247 atoms): 286 s on 60 vCPUs (AMD EPYC)."]}